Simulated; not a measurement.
{"formula": "Ni2VGa", "space_group": "Fm-3m", "property": "vacancy", "of": {"defect": "Ga vacancy", "charge": 0}, "method": {"name": "r²SCAN supercell, relaxed in a fixed cell", "program": "dft", "known_error": "In 25 pure metals the vacancy's energy was 0.3 eV from the measured one on average and up to 1.1 eV off; no alloy or metallic compound was checked, and of magnetic compounds only two oxides, whose O vacancies were 0.3 and 0.9 eV too high."}, "notes": ["It is in a supercell of 64 atoms that repeats every 9.9 Å.", "In the compound the chemical potential of Ga is at most its element's, and wherever it is lower, the vacancy costs less by as much."], "caution": "Some of these results are doubtful; see the notes after them.", "structure": {"cell": {"a": 5.741}, "sites": [["Ni", "8c", 0.25, 0.25, 0.25], ["V", "4a", 0, 0, 0], ["Ga", "4b", 0.5, 0.5, 0.5]], "relaxed_in": "r²SCAN", "starting_structure": "a measured one from the Crystallography Open Database"}, "values": {"formation_energy_with_its_atom_put_in_its_element_eV": 2.08, "the_same_with_no_atom_moved_eV": 3.06, "element_as": "α-Ga (space group Cmce)", "change_of_net_moment_muB": null}, "ground_state": {"method": "r²SCAN", "program": "dft", "energy_above_hull_meV_per_atom": 15, "magnetic_order": "none"}, "notes_on_the_results": {"notes": ["Relaxing moves the nearest atoms: 8 Ni by between 0.92 Å inwards and 0.21 Å outwards; 6 V by 0.06 Å outwards. The distances that shorten by 0.4 Å or more, to under 3.6 Å, are 6 Ni–Ni from 4.06 to 2.60 Å.", "Some of its spins oppose each other, with up to 1.3 μB on one atom.", "A learned potential (PET-OMat) gave DFT its first guess. It also pushed the atoms around this vacancy to look for other minima, and the lowest that it reached in that way led DFT to the form that counts. Such a search can miss a still lower one. Also relaxed: the same site from its first guess, 0.17 eV higher (its largest move is Ni's 0.28 Å). That comparison is only on the relaxation's coarser k-points.", "It came out with a moment of 2.2 μB, which isn't settled, since r²SCAN gives false moments to some non-magnetic metals."]}, "run_times": {"this_property": ["The learned potential PET-OMat, relaxations of a supercell with a vacancy (63 atoms, 1 defect position): 38 s on 16 vCPUs (Intel Xeon).", "r²SCAN relaxation in a fixed cell, 7 runs (3×3×3 k-mesh): from 17 s (63 atoms, 4 steps) to 9.7 min (63 atoms, spin-polarised, 8 steps) on 16 vCPUs (AMD EPYC), summing to 15 min.", "r²SCAN single point, 10 runs: from 22 s (63 atoms, 3×3×3 k-mesh, spin-polarised) to 12 min (63 atoms, 6×6×6 k-mesh, spin-polarised) on 16 vCPUs (AMD EPYC), summing to 38 min.", "r²SCAN single point, 2 runs (4 atoms): 4 s (432 k-points) and 7 s (3,456 k-points) on 4 vCPUs (AMD EPYC).", "Together these used 14 vCPU-hours.", "Its runs, timed or not, include those on the perfect crystal, but not any shared ones behind its element's energy."]}}